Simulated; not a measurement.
{"material": "amorphous SiO₂/largely crystalline HfO₂ with an oxide layer of 50% Ca and 50% La", "family": "dipole layers between amorphous silica and largely crystalline hafnia", "design": {"dopant": "Ca", "codopant": "La", "share": 50}, "added_cations_1e14_per_cm2": {"Ca": 3.63, "La": 3.63}, "method": "Learned potentials made this structure. NEP89 quenched the two films, and PET-MAD relaxed them, and then, with every mass set to 25 u, melted the middle of the stack at 5000 K, held it at 3200 K for 4.5 ps, cooled it to 1400 K in 9 ps and then to 100 K, and relaxed it. r²SCAN at 500 eV (PAW, Γ point, dipole correction) then relaxed it for up to 12 steps, towards 0.12 eV/Å. Atoms tagged 0 stayed where the potentials put them, and those tagged 2 moved as one body. The undoped stacks' and crystalline oxides' values were calculated beforehand in the DFT code, with the same PAW files. A threshold shift is the vacuum step of a blank, which is the same stack with a layer of HfO₂, less this stack's.", "check_against_measurements": "This method missed its check: for six elements, differences between mean shifts were 0.32 V off, where 0.25 was allowed and predicting no change gives 0.44. That supports a large change's direction, and not its size. The other quantities are unchecked. No measured shift was compared for Ca.", "limits": "There is no silicon channel, gate metal or fixed charge, and the layer was put at the interface by hand. The potentials have no explicit long-range electrostatics. PET-MAD's energies favour large dipoles more than r²SCAN's do, so it probably exaggerates differences between layers. The slab's free faces can set its gap. The melt's height is fixed by an assumed volume for each oxide, which the added thickness mostly repeats.", "note": "This is one small glass. Its step scatters from glass to glass by 0.6 to 1.2 V, depending on the layer, so only the mean of many is a prediction. A state's shares are as the DFT code divides it among the atoms, and another division would give other shares.", "zero_of_the_shifts": "The blank only adds HfO₂ to HfO₂, which should shift nothing, yet its vacuum step lies 0.26 ± 0.05 V from that of the stack with no layer, for an unknown cause. So the zero of these shifts is unsure by about that much, and those from the blank were mostly more negative than the measured ones.", "threshold_shift_of_all_cells_V": {"mean": -0.722, "standard_error": 0.076, "cells": 127, "mean_from_the_stack_with_no_layer": -0.454}, "r2SCAN": {"vacuum_step_hafnia_less_silica_eV": -0.347, "slab_gap_eV": 4.382, "highest_filled_state_shares": {"Si": 0.0, "O": 0.94, "Hf": 0.04, "Ca": 0.01, "La": 0.01}, "lowest_empty_state_shares": {"Si": 0.18, "O": 0.65, "Hf": 0.05, "Ca": 0.03, "La": 0.09}, "threshold_shift_V": -1.431, "largest_force_left_eV_per_angstrom": 0.607, "dopants": {"Ca": {"effective_coordination_number": 4.84, "oxygen_bond_angstrom": 2.322, "share_of_its_oxygens_on_Si": 0.75, "share_of_its_oxygens_on_Hf": 0.35}, "La": {"effective_coordination_number": 5.61, "oxygen_bond_angstrom": 2.435, "share_of_its_oxygens_on_Si": 0.5, "share_of_its_oxygens_on_Hf": 0.64}}, "Si_O_Si_bridges": 40, "oxygens_on_one_Si": 16, "O_O_bonds": 0}, "structure_from_the_learned_potentials": {"cell_angstrom": [10.5, 10.5, 29.0], "elements": "Si O O Si O O O O O O O O O O Si O O O O Si O Si O Si O O O Si O O Si O Si Si O O O O O Si O O Si Si Si Si Si O O O O O O Si Si O O O Si Si Si Si O O O O O O Si Si O O O O O Hf O O Hf Hf O O O Hf Hf O Hf O Hf O O Hf O O O O O O O O O O Hf Hf O Hf O Hf Hf Hf O O Hf O O O O O O O O Hf O O O O O O Hf O O Hf O Hf Hf O Hf O Hf Hf Hf O O O O O Ca O La O O La Ca Ca O O O Ca O La O La", "tags": "011000001100101101111111010100100110011011101011111001101100001100000110122221121212221222111222221221211121111121112211121121211222111122212122111111111111111111", "positions_angstrom": [[5.218, 5.362, 7.917], [0.855, 6.245, 11.63], [8.158, 3.66, 9.423], [4.324, 3.213, 6.028], [1.137, 1.319, 5.844], [6.629, 0.207, 6.047], [0.399, 10.289, 7.998], [4.559, 6.758, 7.358], [2.977, 3.861, 10.037], [2.413, 4.577, 15.317], [2.836, 3.386, 5.386], [2.194, 7.564, 6.574], [0.828, 8.063, 9.829], [7.838, 1.337, 8.164], [1.726, 3.955, 9.0], [9.508, 5.885, 9.912], [4.456, 1.588, 6.157], [9.073, 9.325, 9.643], [5.076, 9.265, 12.427], [7.703, 3.229, 14.161], [5.231, 5.331, 9.534], [4.51, 9.708, 9.327], [3.668, 10.395, 10.52], [5.69, 2.415, 11.884], [0.028, 6.51, 5.426], [8.9, 1.25, 10.582], [10.154, 7.907, 7.579], [0.606, 6.454, 10.075], [5.563, 3.87, 5.152], [4.366, 4.037, 7.451], [1.731, 3.041, 15.303], [4.326, 9.26, 6.206], [7.028, 4.199, 5.854], [9.46, 4.548, 8.956], [10.138, 9.789, 12.055], [3.38, 8.829, 8.57], [7.637, 2.713, 6.062], [5.71, 8.817, 9.937], [4.509, 1.438, 12.332], [1.472, 2.885, 6.123], [3.654, 6.074, 11.617], [6.584, 7.194, 11.862], [6.312, 8.701, 11.459], [0.607, 7.782, 6.256], [4.116, 4.871, 10.729], [0.201, 0.11, 6.377], [8.973, 10.16, 11.08], [5.158, 3.944, 11.631], [0.407, 3.199, 16.254], [6.659, 2.501, 13.137], [2.714, 10.053, 13.056], [1.792, 2.91, 7.714], [9.182, 0.542, 6.066], [6.002, 8.654, 15.896], [7.837, 2.007, 9.642], [9.522, 5.233, 7.475], [6.424, 2.027, 10.463], [0.187, 3.589, 9.472], [10.381, 8.952, 8.811], [7.81, 1.194, 6.562], [5.103, 0.162, 6.598], [3.623, 8.076, 7.145], [1.503, 5.621, 8.954], [0.443, 7.302, 19.667], [5.194, 0.178, 8.206], [0.514, 9.245, 5.542], [6.644, 5.122, 7.149], [0.252, 3.848, 5.65], [9.777, 5.136, 5.888], [3.945, 10.44, 12.133], [2.812, 1.94, 15.803], [8.309, 4.967, 5.166], [10.194, 6.05, 15.185], [5.502, 8.57, 22.023], [5.503, 5.851, 21.839], [2.005, 7.105, 23.42], [2.004, 5.852, 21.839], [5.813, 4.869, 18.091], [1.486, 6.332, 15.93], [5.5, 1.85, 23.412], [7.309, 2.026, 20.035], [3.75, 0.557, 23.777], [3.713, 10.035, 20.207], [7.251, 9.688, 22.309], [0.252, 4.442, 22.326], [1.999, 3.325, 22.03], [7.332, 8.829, 18.506], [7.248, 2.997, 23.846], [8.998, 1.85, 23.414], [9.001, 3.328, 22.033], [0.125, 2.057, 19.865], [7.28, 3.421, 18.553], [7.371, 9.937, 20.237], [7.25, 8.252, 23.842], [1.995, 0.601, 21.825], [9.005, 5.856, 21.845], [8.998, 0.603, 21.826], [2.003, 8.572, 22.022], [6.172, 7.664, 17.246], [0.249, 2.996, 23.848], [5.5, 0.599, 21.825], [7.159, 7.202, 19.748], [3.751, 4.44, 22.319], [0.26, 8.893, 18.357], [0.208, 4.755, 20.095], [5.449, 5.972, 19.716], [3.753, 8.253, 23.841], [2.078, 0.988, 19.717], [0.201, 3.471, 18.271], [8.785, 0.664, 16.274], [1.603, 7.951, 17.122], [7.083, 4.143, 15.345], [5.502, 7.104, 23.421], [8.884, 4.832, 18.088], [3.872, 1.985, 19.674], [1.629, 5.209, 17.884], [7.248, 0.555, 23.781], [3.755, 5.808, 23.794], [7.294, 9.707, 16.146], [5.683, 9.978, 18.334], [4.48, 9.207, 15.813], [3.752, 9.688, 22.305], [7.308, 4.698, 20.204], [3.771, 7.051, 19.295], [7.252, 5.808, 23.799], [1.919, 2.538, 18.353], [9.002, 8.574, 22.031], [2.227, 7.396, 14.411], [9.018, 0.907, 19.798], [5.502, 3.324, 22.027], [0.26, 5.809, 23.802], [1.998, 1.85, 23.413], [1.872, 10.257, 18.126], [5.505, 0.865, 19.716], [9.062, 6.157, 19.651], [10.44, 10.245, 15.958], [0.253, 9.69, 22.307], [0.247, 0.555, 23.782], [9.004, 7.107, 23.427], [2.06, 5.985, 19.691], [7.251, 4.442, 22.324], [0.205, 9.964, 20.153], [3.749, 2.998, 23.842], [0.256, 8.253, 23.841], [8.514, 1.993, 14.829], [8.49, 4.264, 13.112], [7.299, 5.279, 11.284], [8.882, 2.157, 17.862], [7.907, 6.137, 16.055], [7.493, 9.78, 11.642], [3.741, 4.718, 20.168], [2.23, 10.138, 15.46], [4.448, 7.191, 13.469], [3.771, 8.908, 18.163], [6.357, 7.563, 14.747], [9.039, 7.567, 18.001], [8.99, 10.116, 18.193], [1.257, 8.422, 12.397], [1.246, 2.798, 13.781], [0.261, 4.676, 13.261], [5.853, 2.161, 17.956], [3.902, 3.326, 17.656]]}, "structure_after_r2SCAN": {"cell_angstrom": [10.5, 10.5, 29.0], "elements": "Si O O Si O O O O O O O O O O Si O O O O Si O Si O Si O O O Si O O Si O Si Si O O O O O Si O O Si Si Si Si Si O O O O O O Si Si O O O Si Si Si Si O O O O O O Si Si O O O O O Hf O O Hf Hf O O O Hf Hf O Hf O Hf O O Hf O O O O O O O O O O Hf Hf O Hf O Hf Hf Hf O O Hf O O O O O O O O Hf O O O O O O Hf O O Hf O Hf Hf O Hf O Hf Hf Hf O O O O O Ca O La O O La Ca Ca O O O Ca O La O La", "tags": "011000001100101101111111010100100110011011101011111001101100001100000110122221121212221222111222221221211121111121112211121121211222111122212122111111111111111111", "positions_angstrom": [[5.218, 5.362, 7.917], [0.948, 6.368, 11.662], [8.251, 3.669, 9.37], [4.324, 3.213, 6.028], [1.137, 1.319, 5.844], [6.629, 0.207, 6.047], [0.399, 10.289, 7.998], [4.559, 6.758, 7.358], [3.078, 3.797, 9.997], [3.694, 5.317, 14.877], [2.836, 3.386, 5.386], [2.194, 7.564, 6.574], [0.882, 8.1, 9.779], [7.838, 1.337, 8.164], [1.8, 3.952, 9.014], [9.623, 5.907, 9.904], [4.456, 1.588, 6.157], [9.076, 9.307, 9.654], [5.04, 9.229, 12.306], [8.032, 3.49, 13.94], [5.323, 5.256, 9.519], [4.526, 9.706, 9.298], [3.762, 10.526, 10.44], [5.854, 2.47, 11.976], [0.028, 6.51, 5.426], [8.971, 1.26, 10.544], [10.154, 7.907, 7.579], [0.715, 6.508, 10.104], [5.563, 3.87, 5.152], [4.366, 4.037, 7.451], [2.898, 3.902, 14.577], [4.326, 9.26, 6.206], [7.028, 4.199, 5.854], [9.563, 4.564, 8.963], [10.088, 9.853, 12.1], [3.38, 8.829, 8.57], [7.637, 2.713, 6.062], [5.738, 8.808, 9.857], [4.763, 1.382, 12.399], [1.472, 2.885, 6.123], [3.74, 6.095, 11.474], [6.624, 7.215, 11.745], [6.318, 8.722, 11.386], [0.607, 7.782, 6.256], [4.187, 4.809, 10.728], [0.201, 0.11, 6.377], [8.97, 10.183, 11.066], [5.239, 3.951, 11.677], [1.497, 4.219, 15.459], [6.834, 2.619, 13.245], [2.728, 10.294, 12.903], [1.792, 2.91, 7.714], [9.182, 0.542, 6.066], [6.666, 9.144, 15.408], [7.901, 2.035, 9.632], [9.522, 5.233, 7.475], [6.543, 2.101, 10.526], [0.267, 3.599, 9.51], [10.381, 8.952, 8.811], [7.81, 1.194, 6.562], [5.103, 0.162, 6.598], [3.623, 8.076, 7.145], [1.591, 5.62, 8.987], [1.142, 7.776, 19.266], [5.194, 0.178, 8.206], [0.514, 9.245, 5.542], [6.644, 5.122, 7.149], [0.252, 3.848, 5.65], [9.777, 5.136, 5.888], [4.021, 10.494, 12.034], [3.816, 2.713, 15.136], [8.309, 4.967, 5.166], [10.711, 6.632, 14.617], [6.321, 9.115, 21.452], [6.322, 6.396, 21.267], [2.824, 7.65, 22.849], [2.823, 6.397, 21.267], [6.658, 5.459, 17.51], [2.053, 6.603, 15.545], [6.319, 2.395, 22.84], [8.156, 2.565, 19.381], [4.569, 1.102, 23.205], [4.508, 10.577, 19.621], [8.07, 10.233, 21.738], [1.071, 4.988, 21.755], [2.818, 3.87, 21.458], [8.102, 9.351, 18.002], [8.068, 3.542, 23.275], [9.818, 2.395, 22.843], [9.821, 3.873, 21.462], [0.952, 2.589, 19.337], [8.087, 3.932, 17.858], [8.212, 10.483, 19.676], [8.07, 8.797, 23.271], [2.814, 1.147, 21.254], [9.825, 6.401, 21.273], [9.818, 1.148, 21.254], [2.823, 9.117, 21.451], [6.82, 8.216, 16.818], [1.068, 3.542, 23.276], [6.319, 1.144, 21.253], [7.947, 7.737, 19.247], [4.571, 4.985, 21.747], [1.014, 9.27, 17.883], [1.014, 5.224, 19.535], [6.268, 6.514, 19.167], [4.572, 8.799, 23.27], [2.844, 1.414, 19.111], [1.055, 3.96, 17.774], [9.544, 1.037, 15.724], [2.302, 8.091, 16.873], [7.76, 4.354, 15.287], [6.322, 7.649, 22.85], [9.759, 5.307, 17.515], [4.566, 2.522, 19.116], [2.533, 5.512, 17.479], [8.068, 1.1, 23.21], [4.574, 6.354, 23.222], [8.031, 10.126, 15.592], [6.491, 10.555, 17.815], [5.196, 9.812, 15.376], [4.572, 10.233, 21.734], [8.132, 5.206, 19.595], [4.578, 7.601, 18.855], [8.072, 6.354, 23.228], [2.59, 2.746, 17.515], [9.822, 9.12, 21.46], [2.767, 7.741, 14.167], [9.831, 1.431, 19.224], [6.321, 3.869, 21.456], [1.079, 6.354, 23.23], [2.818, 2.395, 22.842], [2.653, 10.585, 17.546], [6.27, 1.458, 19.153], [9.815, 6.611, 19.118], [11.197, 10.711, 15.331], [1.073, 10.235, 21.736], [1.066, 1.1, 23.211], [9.824, 7.652, 22.856], [2.866, 6.568, 19.165], [8.07, 4.987, 21.752], [1.024, 10.49, 19.579], [4.569, 3.543, 23.271], [1.076, 8.798, 23.269], [9.244, 2.454, 14.292], [8.512, 4.554, 12.782], [7.358, 5.378, 11.007], [9.774, 2.646, 17.205], [8.483, 6.623, 15.604], [7.462, 9.842, 11.583], [4.554, 5.246, 19.585], [3.051, 10.989, 15.12], [4.679, 6.997, 13.306], [4.612, 9.37, 17.644], [6.951, 7.954, 14.35], [9.772, 8.034, 17.479], [9.783, 10.596, 17.622], [1.165, 8.523, 12.755], [2.344, 3.629, 13.105], [0.387, 4.666, 13.15], [6.577, 2.716, 17.438], [4.633, 3.944, 17.223]]}, "run_times": ["melt and quench of 2 cells with the learned potential PET-MAD, 64 runs (162 atoms): 2,109 to 5,651 s each on 4 vCPUs (AMD EPYC, Intel Xeon).", "r²SCAN relaxation, 128 runs (162 atoms): 99 to 1,797 s each on 16 vCPUs (AMD EPYC, Intel Xeon).", "HSE06 single point, 4 runs (162 atoms): 420 to 709 s each on 16 vCPUs (AMD EPYC)."]}